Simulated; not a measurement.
{"formula": "CaScIrO6", "space_group": "P-31c", "property": "relaxed structure and formation energy", "method": {"name": "r²SCAN", "program": "Our DFT code, and our DFT code for spin–orbit coupling, in r²SCAN's locally collinear form", "known_error": "On oxides and halides in our tests, it missed measured formation enthalpies by 0.07 eV per atom and volumes by 1% on average. Its competing phases and elements may have used any of our builds. Put on one zero, their energies agreed within 0.13 meV per atom in nine of ten, but about one magnetic run in fifty ended in another state."}, "notes": ["A learned potential took the relaxation's first steps, and DFT finished it. No distortion of lower symmetry was looked for, except any that an order of spins or orbitals brings, so the crystal may be unstable against one.", "The values with spin–orbit coupling rest on a further run, with no atom moved and the spins started along c. All the others leave it out. In our tests on six compounds, our DFT code and VASP differed by 0.01 eV per atom on average in the coupling's effect on the formation energy.", "The hull is built from a list of measured and predicted phases of these elements, in the same method. Most of those were relaxed by a learned potential and then loosely by DFT, which in a few left the potential's cell as it was.", "In our tests the cohesive energies of 22 transition metals missed by 0.4 eV per atom on average, and a compound carries its elements' errors in proportion.", "The states at the Fermi level are averaged over about 0.1 eV.", "The formation energy is relative to fcc Ca, hcp Sc (ferromagnetic in r²SCAN, unlike the real metal; the moments lower that metal by about 40 meV per Sc atom), fcc Ir and O₂ molecules.", "Our list of phases has no other structure of this formula, so none was compared.", "Without a U, r²SCAN can turn an insulating oxide or halide with moments into a metal.", "The magnetic orders were compared without spin–orbit coupling, which is strong on Ir, and can change which is lowest.", "r²SCAN can give a metal moments that are too large, or that the real one lacks, and can choose the wrong order."], "caution": "Some of these results are doubtful; see the notes after them.", "structure": {"cell": {"a": 5.27, "c": 9.759}, "sites": [["Ca", "2b", 0, 0, 0], ["Sc", "2c", "1/3", "2/3", 0.25], ["Ir", "2d", "2/3", "1/3", 0.25], ["O", "12i", 0.0279, 0.3771, 0.6409]], "relaxed_in": "r²SCAN", "before_relaxation": {"source": "a calculated one from the Alexandria database", "space_group": "P-31c", "cell": {"a": 5.32, "c": 9.935}, "sites": [["Ca", "2b", 0, 0, 0], ["Sc", "2c", "1/3", "2/3", 0.25], ["Ir", "2d", "2/3", "1/3", 0.25], ["O", "12i", 0.0261, 0.3753, 0.6414]]}}, "values": {"formation_energy_eV_per_atom": -2.079, "energy_above_hull_meV_per_atom": 92, "cohesive_energy_eV_per_atom": 5.44, "band_gap_eV": 0.0, "states_at_fermi_level_per_eV_per_atom": 0.45, "unenhanced_sommerfeld_coefficient_mJ_per_K2_per_mol_of_atoms": 1.06, "density_g_per_cm3": 5.28, "volume_Å3_per_atom": 13.04, "magnetic_order": "ferromagnetic", "kind_of_order_is_decided_in_this_method": true, "net_moment_μB_per_formula_unit": 2.0, "formation_energy_with_spin_orbit_eV_per_atom": -2.091, "band_gap_with_spin_orbit_eV": 0.0, "states_at_fermi_level_with_spin_orbit_per_eV_per_atom": 0.46, "dimensions_of_bonding": 3, "is_polar": false, "nearest_neighbours_Å": {"Ir–O": 1.9, "Sc–O": 2.09, "Ca–O": 2.36}, "neighbours": {"Ca": "6 O at 2.36 Å [CaO₆ octahedron]", "Sc": "6 O at 2.09 Å [ScO₆ octahedron, angles 76 to 96°]", "Ir": "6 O at 1.90 Å [IrO₆ octahedron, angles 85 to 92°]", "O": "1 Ir at 1.90 Å, 1 Sc at 2.09 Å (Ir–O–Sc 99°) and 1 Ca at 2.36 Å"}, "shortest_distances_of_other_pairs_Å": {"Sc–Ir": 3.04, "Ca–Sc": 3.9, "Ca–Ir": 3.9}, "lowest_mixture_of_other_formulas": [{"formula": "Ca2Ir2O7", "space_group": "Fd-3m", "share_of_atoms": 0.611, "formation_energy_eV_per_atom": -1.795, "structure_is_from": "Alexandria"}, {"formula": "Sc2O3", "space_group": "Ia-3", "share_of_atoms": 0.278, "formation_energy_eV_per_atom": -3.857, "structure_is_from": "the Materials Project"}, {"formula": "O2", "space_group": "C2/m", "share_of_atoms": 0.111, "formation_energy_eV_per_atom": -0.028, "structure_is_from": "the Materials Project"}], "energy_above_that_mixture_meV_per_atom": 92}, "notes_on_the_results": {"notes": ["Through its 6 O, Ca shares corners with 6 Sc and 6 Ir. Through its 6 O, Sc shares edges with 3 Ir, and corners with 6 Ca. Through its 6 O, Ir shares edges with 3 Sc, and corners with 6 Ca.", "The Ir ions lie on a symmetry axis and, by a rough count from the net moment, may have their d level partly filled. Uniform strains that split it led to no clearly lower state, but no run started from a Jahn–Teller distortion that alternates from ion to ion. So r²SCAN could have missed a gap that needs such a distortion, or an order of the orbitals or charges.", "With spin–orbit coupling, Ir's spin density can point many ways within each atom, and r²SCAN has no unique form for that. The run with it takes the locally collinear form, which follows the spin's direction at each point. The gap and Ir's spin can depend strongly on that choice, and on the code. The projected form, which is our DFT code's default and takes only the spin along one axis, tends to give narrower gaps, and the multicollinear form wider ones. None is known to be the most accurate. We haven't tested this form's energies or densities of states against another code."]}, "run_times": {"relaxation_and_ground_state": ["The learned potential PET-MAD, first guess at the structure, which DFT may not use (18 atoms): 13 s on 4 vCPUs (AMD EPYC).", "Our DFT code, r²SCAN single point, 3 runs (18 atoms): from 12 s (150 k-points, light settings) to 15 s (48 k-points, spin-polarised) on 4 vCPUs (AMD EPYC), summing to 40 s.", "Our DFT code, r²SCAN single point, 13 runs (spin-polarised): from 7 s (18 atoms, 75 k-points, light settings) to 98 s (36 atoms, 300 k-points) on 16 vCPUs (AMD EPYC), summing to 6.0 min.", "Our DFT code, r²SCAN relaxation, 4 runs (spin-polarised): from 15 s (18 atoms, 196 k-points, 6 steps) to 35 s (36 atoms, 90 k-points, 6 steps) on 16 vCPUs (AMD EPYC), summing to 1.9 min.", "Our DFT code, r²SCAN single point with band energies, 2 runs (18 atoms, 600 k-points, spin-polarised): 17 s (bands at 21 k-points) and 39 s (bands at 144 k-points) on 16 vCPUs (AMD EPYC).", "Our DFT code, r²SCAN single point (18 atoms, 75 k-points, with the density of states on a finer mesh, spin-polarised): 3.3 min on 4 vCPUs (Intel Xeon).", "Our DFT code, r²SCAN+SOC single point (18 atoms, 75 k-points, with the density of states on a finer mesh): 17 min on 4 vCPUs (Intel Xeon).", "Together these used 3.8 vCPU-hours."]}}